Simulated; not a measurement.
{"formula": "YRuAl5", "space_group": "P4/mmm", "property": "orbital make-up of the electronic states", "method": {"name": "r²SCAN, with Löwdin's projections of the states", "program": "our DFT code", "known_error": "In our tests on 61 crystals, our DFT code and VASP agreed within 0.05 eV on a centre and 1 point on a share nine times in ten, but another choice of orbitals often changes a share by 10 to 60% of itself, and typically moves a centre by 0.1 eV, or by 0.3 for an early metal's d and 0.7 for a metal's p."}, "notes": ["Our DFT code projects the states on free atoms' orbitals, made orthogonal by Löwdin's method, and our own script averages over energy, so counts and shares are approximate.", "A shell's centre is the mean energy of the middle 80% of its filled states, over all its element's atoms, and its marks are the means around their 10% and 90% points. Its count includes its share of the bonds, so a formally empty shell has one too.", "Energies are from the Fermi level, and states are counted down to −12 eV, or −17 for Y 4d and Al 3p. A shell may have gaps between its marks, so its centre is a mean and needn't be a level. Weight in a distant band can pull a mark far out, and the centre too.", "Densities of states are of both spins, and are converged to about 5%, except beside narrow peaks and in dips. Those at the Fermi level are averaged over about 0.1 eV, so beside a steep edge they take in its tail.", "The rest of the states lies in shells that aren't named, such as most elements' outer s, or in no orbital, as between the atoms. Most metals' empty p shells aren't projected on, so their neighbours' counts and shares take in part of that weight.", "The d shell of Y is wide enough to take in part of the neighbours' states, so its weight in the filled states and at the Fermi level can be too high."], "values": {"filled_shells": {"Y 4d": {"electrons_per_atom": 2.6, "centre_eV": -2.43, "lower_mark_eV": -5.7, "upper_mark_eV": -0.5}, "Ru 4d": {"electrons_per_atom": 7.7, "centre_eV": -2.61, "lower_mark_eV": -4.6, "upper_mark_eV": -1.0}, "Al 3p": {"electrons_per_atom": 2.0, "centre_eV": -3.21, "lower_mark_eV": -6.9, "upper_mark_eV": -0.8}}, "states_at_the_fermi_level_per_eV_per_atom": 0.32, "mean_states_per_eV_per_atom_in_ranges_from_the_fermi_level": {"−1.5 to 0 eV": 0.49, "−0.3 to 0 eV": 0.34, "0 to 0.3 eV": 0.3, "0 to 1.5 eV": 0.31}, "shares_at_the_fermi_level_percent": {"Al 3p": 48, "Ru 4d": 23, "Y 4d": 19, "the rest": 9}, "states_at_the_fermi_level_per_eV_per_atom_of_its_element": {"Y 4d": 0.43, "Ru 4d": 0.52, "Al 3p": 0.22}}, "structure": {"cell": {"a": 4.272, "c": 6.932}, "sites": [["Y", "1a", 0, 0, 0], ["Ru", "1b", 0, 0, 0.5], ["Al", "1c", 0.5, 0.5, 0], ["Al", "4i", 0, 0.5, 0.3084]], "relaxed_in": "r²SCAN", "starting_structure": "a calculated one from the Open Quantum Materials Database"}, "ground_state": {"method": "r²SCAN", "program": "our DFT code", "energy_above_hull_meV_per_atom": 52, "magnetic_order": "none"}, "notes_on_the_results": {"notes": ["Within 1.5 eV of the Fermi level the density of states, per eV and atom and averaged over about 0.1 eV, is highest (0.78) at −1.25 eV. Within 1.5 eV of the Fermi level it is lowest (0.25) at +0.70 eV."]}, "run_times": {"this_property": ["Our DFT code, r²SCAN single point with density of states (7 atoms, 320 k-points, 2,250-point k-mesh for the density of states): 21 s on 4 vCPUs (AMD EPYC)."]}}